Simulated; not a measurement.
{"formula": "CaMg2TeO6", "space_group": "R3", "property": "phonon spectrum", "method": {"name": "harmonic phonons by finite displacements in r²SCAN", "program": "The DFT code for the forces and phonopy 4.13 for the interpolation, with our own scripts for the force constants and sums", "known_error": "In our tests of r²SCAN on insulators without moments, the highest optical frequency at Γ, without any longitudinal shift, was typically 1.3% from the measured one (91 crystals) and the entropy at 298 K 1.2% (62), with nine in ten within about 6 and 4%, but one soft polar mode was 30% too low."}, "notes": ["The force constants are from frozen waves at 4 distinct wavevectors, on a superlattice that is at least 10 Å across.", "The LO–TO splitting is from Born charges and ε∞ found by perturbation theory with r²SCAN.", "The optical frequencies at Γ are without the shift of the longitudinal modes.", "The sums over the modes are given whether or not the crystal survives to each temperature, and leave out anharmonicity and thermal expansion.", "An instability between the calculated wavevectors could be missed, as could a weak one to a uniform strain.", "The Debye temperature is that of a Debye spectrum with the same mean frequency, and can lie far from the usual one, which rests on the sound waves.", "The dispersion's lines are in the reciprocal axes of the conventional cell, and run from Γ up to the wave that doubles the primitive cell. A point with * is interpolated, which is least sure for the lowest branches, and can make a real mode imaginary. At ζ = 0 the longitudinal modes have their shift for that direction.", "Wavevectors q are in the reciprocal axes of the conventional cell.", "The values leave out spin–orbit coupling.", "The remaining notes are on the crystal's structure and ground state.", "The gap in r²SCAN is typically 20 to 30% too narrow, by our tests."], "structure": {"cell": {"a": 5.295, "c": 14.387}, "sites": [["Ca", "3a", 0, 0, 0], ["Mg", "3a", 0, 0, 0.2115], ["Mg", "3a", 0, 0, 0.7214], ["Te", "3a", 0, 0, 0.5185], ["O", "9b", 0.0248, 0.3436, 0.1175], ["O", "9b", 0.0714, 0.7004, 0.272]], "relaxed_in": "r²SCAN", "starting_structure": "a calculated one from the Alexandria database"}, "values": {"has_imaginary_modes": false, "highest_frequency_cm-1": 747, "optical_frequencies_at_gamma_cm-1": [183, 234, 234, 249, 249, 263, 289, 289, 290, 312, 312, 370, 381, 394, 394, 409, 428, 428, 522, 522, 550, 599, 599, 643, 650, 650, 717], "highest_longitudinal_frequency_at_gamma_cm-1": 747, "frequencies_at_zone_boundary_cm-1": {"q = (1/2, 0, 1/2)": [99, 127, 140, 161, 181, 188, 228, 251, 263, 284, 295, 314, 332, 334, 353, 362, 384, 405, 410, 451, 462, 526, 538, 588, 600, 630, 642, 658, 705, 734], "q = (0, 0, 3/2)": [106, 106, 151, 169, 169, 203, 244, 257, 257, 308, 308, 329, 330, 330, 334, 390, 390, 398, 422, 422, 455, 528, 528, 596, 596, 604, 649, 649, 715, 740], "q = (0, 1/2, 1)": [109, 130, 155, 161, 183, 191, 231, 247, 250, 280, 288, 301, 329, 344, 349, 361, 367, 401, 434, 455, 468, 539, 546, 580, 615, 634, 640, 661, 681, 729]}, "dispersion_cm-1": {"(ζ, 0, 0)": {"ζ = 0": [0, 0, 0, 183, 234, 245, 249, 254, 263, 289, 290, 296, 312, 318, 370, 381, 394, 405, 409, 428, 461, 522, 550, 588, 599, 614, 643, 650, 717, 746], "ζ = 3/4*": [95, 114, 144, 167, 182, 205, 226, 255, 270, 286, 301, 312, 321, 330, 357, 368, 388, 408, 422, 440, 457, 529, 542, 579, 606, 617, 643, 658, 709, 732], "ζ = 3/2": [109, 130, 155, 161, 183, 191, 231, 247, 250, 280, 288, 301, 329, 344, 349, 361, 367, 401, 434, 455, 468, 539, 546, 580, 615, 634, 640, 661, 681, 729]}, "(ζ, ζ, 0)": {"ζ = 0": [0, 0, 0, 183, 234, 245, 249, 254, 263, 289, 290, 296, 312, 318, 370, 381, 394, 405, 409, 428, 461, 522, 550, 588, 599, 614, 643, 650, 717, 746], "ζ = 1/3*": [125, 130, 138, 159, 165, 197, 219, 237, 258, 281, 296, 315, 338, 343, 347, 370, 375, 392, 425, 457, 459, 535, 540, 583, 609, 638, 643, 658, 688, 732], "ζ = 1/2": [109, 130, 155, 161, 183, 191, 231, 247, 250, 280, 288, 301, 329, 344, 349, 361, 367, 401, 434, 455, 468, 539, 546, 580, 615, 634, 640, 661, 681, 729]}, "(0, 0, ζ)": {"ζ = 0": [0, 0, 0, 195, 234, 234, 249, 249, 282, 289, 289, 312, 312, 327, 371, 394, 394, 400, 428, 428, 440, 522, 522, 599, 599, 601, 650, 650, 708, 747], "ζ = 3/4*": [69, 70, 117, 189, 194, 203, 240, 264, 269, 301, 302, 320, 321, 323, 368, 390, 391, 394, 425, 425, 449, 525, 526, 594, 600, 602, 647, 652, 711, 744], "ζ = 3/2": [106, 106, 151, 169, 169, 203, 244, 257, 257, 308, 308, 329, 330, 330, 334, 390, 390, 398, 422, 422, 455, 528, 528, 596, 596, 604, 649, 649, 715, 740]}}, "density_of_states": {"bin_width_cm-1": 40, "percent_of_modes": [0, 1, 4, 6, 7, 5, 7, 10, 9, 8, 6, 6, 0, 7, 3, 7, 6, 3, 3]}, "mean_frequency_cm-1": 388, "mean_frequency_by_element_cm-1": {"Ca": 243, "Mg": 317, "Te": 261, "O": 457}, "debye_temperature_of_the_mean_frequency_K": 745, "widest_gap_cm-1": 54, "branch_groups": [{"branches": 21, "range_cm-1": [0, 468], "kinetic_energy_percent": {"O": 47, "Mg": 27, "Ca": 14, "Te": 12}}, {"branches": 2, "range_cm-1": [522, 550], "kinetic_energy_percent": {"O": 81, "Mg": 12}}, {"branches": 5, "range_cm-1": [573, 665], "kinetic_energy_percent": {"O": 93}}, {"branches": 1, "range_cm-1": [681, 717], "kinetic_energy_percent": {"O": 89}}, {"branches": 1, "range_cm-1": [728, 747], "kinetic_energy_percent": {"O": 92}}], "zero_point_energy_meV_per_atom": 72.2, "vibrational_free_energy_meV_per_atom": {"50 K": 72, "100 K": 71, "200 K": 65, "298 K": 51, "600 K": -25, "1000 K": -181}, "vibrational_entropy_J_per_K_mol_atoms": {"50 K": 0.6, "100 K": 3.0, "200 K": 9.9, "298 K": 16.4, "600 K": 31.1, "1000 K": 43.2}, "isochoric_heat_capacity_J_per_K_mol_atoms": {"50 K": 1.6, "100 K": 6.1, "200 K": 14.0, "298 K": 18.4, "600 K": 22.9, "1000 K": 24.2}, "isochoric_specific_heat_at_298_K_J_per_g_K": 0.59, "mean_on_site_force_constant_N_per_m": {"Ca": 166, "Mg": 162, "Te": 760, "O": 226}, "rms_displacement_along_one_axis_at_298_K_Å": {"Ca": 0.077, "Mg": 0.077, "Te": 0.055, "O": 0.078}, "rms_displacement_along_one_axis_at_0_K_Å": {"Ca": 0.046, "Mg": 0.051, "Te": 0.028, "O": 0.054}, "rms_displacement_by_axis_at_298_K_Å": {"Ca": {"c": 0.08, "perpendicular to c": 0.075}, "Mg": {"c": 0.081, "perpendicular to c": 0.074}, "Te": {"c": 0.056, "perpendicular to c": 0.054}, "O": {"c": 0.081, "perpendicular to c": 0.077}}}, "ground_state": {"method": "r²SCAN", "program": "dft", "energy_above_hull_meV_per_atom": 49, "magnetic_order": "none"}, "notes_on_the_results": {"notes": ["The zone's boundary is listed only where a wave doubles the cell. The softest mode there has 38% of its kinetic energy on Te, 38% on O, 13% on Ca and 11% on Mg. O moves furthest."]}, "run_times": {"this_property": ["r²SCAN single point, 93 runs: from 12 s (10 atoms, 128 k-points) to 30 s (20 atoms, 64 k-points) on 4 vCPUs (AMD EPYC), summing to 33 min.", "r²SCAN DFPT permittivity and Born charges with their ground state (10 atoms, 98 k-points, further k-points of its own for the field's response): 9 s on 16 vCPUs (AMD EPYC).", "phonopy, phonon spectrum and thermal properties from given force constants (10 atoms): 5 s on 4 vCPUs (AMD EPYC).", "phonopy, phonon density of states from given force constants (10 atoms): 4 s on 4 vCPUs (AMD EPYC).", "phonopy, phonon dispersion from given force constants (10 atoms): 2 s on 4 vCPUs (AMD EPYC).", "Together these used 2.3 vCPU-hours."]}}